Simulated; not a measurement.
{"formula": "Ba2TaN3", "space_group": "C2/c", "property": "lattice thermal conductivity", "of": {"temperature_K": 600}, "method": {"name": "the phonons' Boltzmann equation with three-phonon, four-phonon and isotope scattering, and wave-like tunnelling between branches, on forces from r²SCAN", "program": "The DFT code, phono3py 4.13 and FourPhonon 1.3, with our own scripts for the force constants", "known_error": "In our test of r²SCAN near 300 K on 7 crystals with such strongly damped phonons, it was typically a factor of 1.4 from the measured value, and mostly too low."}, "notes": ["The crystal is taken as perfectly ordered, and any mixing of its elements on one kind of site, as in a solid solution, would usually lower the conductivity, and greatly if their masses differ widely.", "The conductivity is a mean over directions, for the perfect lattice as it is at 0 K, whether or not that survives to this temperature.", "The force constants were fitted to the forces in 70 randomly displaced supercells, with Born charges found by perturbation theory with r²SCAN.", "The strongest bonds set the cubic forces' share, which says little of a loosely held atom.", "The carriers' medians are weighted by the heat that each mode carries, and that of the free path needn't be the product of the other two. These medians follow whichever modes still carry the heat, so more scattering can raise them.", "Branches are counted from the lowest at each wavevector.", "The phonons' mesh has 270 wavevectors, and a listed mode's share of the heat is that of all its equivalent wavevectors together. The modes nearest Γ also stand for the longer waves that the mesh misses, so their shares, and those of the lowest frequencies, depend on the mesh. The four-phonon rates are sampled at random, so the lifetime and share of a mode that is scattered mostly that way can be far off.", "Tunnelling between branches is in the conductivity, and is left out of the shares of the heat and of the medians.", "The grains' walls are taken to scatter every phonon. The values by axis within one grain have the bulk crystal's tunnelling.", "An element's sites are numbered in the order in which the structure lists them.", "Wavevectors q are in the reciprocal axes of the conventional cell.", "The values leave out spin–orbit coupling.", "The remaining notes are on the crystal's structure and ground state.", "One of its competing phases is an azide, and r²SCAN makes azides too stable beside N₂. So an azide can seem stable though the real one would release energy by giving off N₂.", "The gap in r²SCAN is typically 20 to 30% too narrow, by our tests."], "caution": "Some of these results are doubtful; see the notes after them.", "values": {"conductivity_W_per_m_K": 1.1, "conductivity_by_axis_W_per_m_K": {"a": 1.4, "b": 0.96, "c": 1.0}, "principal_conductivities_W_per_m_K": [0.96, 0.97, 1.4], "isotopically_pure_conductivity_W_per_m_K": 1.1, "conductivity_in_100_nm_grains_W_per_m_K": 1.0, "conductivity_by_axis_within_one_100_nm_grain_W_per_m_K": {"a": 1.3, "b": 0.85, "c": 0.93}, "frequency_below_which_heat_is_carried_in_100_nm_grains_cm-1": {"50%": 47, "90%": 713}, "percent_of_heat_by_the_lowest_three_branches_in_100_nm_grains": 46, "lattice_thermal_diffusivity_mm2_per_s": 0.58, "isochoric_heat_capacity_MJ_per_m3_K": 1.93, "heat_carriers": {"median_free_path_nm": 7.1, "median_speed_km_per_s": 2.0, "median_lifetime_ps": 3.7, "percent_of_heat_capacity_that_carries_half_the_heat": 1.1}, "frequency_below_which_heat_is_carried_cm-1": {"50%": 43, "90%": 694}, "percent_of_heat_by_frequency_cm-1": {"0 to 100": 73, "100 to 200": 6, "200 to 300": 4, "300 to 400": 4, "400 to 500": 0, "500 to 600": 0, "600 to 700": 2, "700 to 800": 3, "800 to 900": 6}, "percent_of_heat_by_branch": {"1": 18, "2": 21, "3": 12, "4": 4, "5": 7, "6": 1, "7 to 72": 37}, "modes_that_carry_the_most_heat": [{"branch": 3, "at": "q = (0, 1/5, 0)", "equivalent_wavevectors": 2, "frequency_cm-1": 23, "speed_km_per_s": 4.1, "lifetime_ps": 17, "percent_of_heat": 3.6}, {"branch": 3, "at": "q = (1/9, 0, 0)", "equivalent_wavevectors": 2, "frequency_cm-1": 25, "speed_km_per_s": 4.0, "lifetime_ps": 13, "percent_of_heat": 3.0}, {"branch": 2, "at": "q = (1/9, 1/5, 0)", "equivalent_wavevectors": 4, "frequency_cm-1": 20, "speed_km_per_s": 2.4, "lifetime_ps": 17, "percent_of_heat": 2.5}, {"branch": 2, "at": "q = (1/9, 0, 0)", "equivalent_wavevectors": 2, "frequency_cm-1": 13, "speed_km_per_s": 2.2, "lifetime_ps": 31, "percent_of_heat": 2.2}, {"branch": 2, "at": "q = (0, 0, 1/3)", "equivalent_wavevectors": 2, "frequency_cm-1": 19, "speed_km_per_s": 2.1, "lifetime_ps": 20, "percent_of_heat": 2.1}, {"branch": 1, "at": "q = (1/9, 1/5, 0)", "equivalent_wavevectors": 4, "frequency_cm-1": 17, "speed_km_per_s": 2.2, "lifetime_ps": 18, "percent_of_heat": 2.1}, {"branch": 3, "at": "q = (1/9, 1/5, 0)", "equivalent_wavevectors": 4, "frequency_cm-1": 31, "speed_km_per_s": 3.5, "lifetime_ps": 6.4, "percent_of_heat": 1.9}, {"branch": 2, "at": "q = (0, 1/5, 1/3)", "equivalent_wavevectors": 4, "frequency_cm-1": 23, "speed_km_per_s": 2.4, "lifetime_ps": 9.4, "percent_of_heat": 1.8}], "heat_capacity_weighted_anharmonic_linewidth_percent_of_frequency": 6.1, "cubic_forces_at_classical_thermal_displacements_percent_of_harmonic": 21, "four_phonon_percent_of_heat_carrying_phonons_scattering": 19, "tunnelling_percent_of_conductivity": 36}, "structure": {"cell": {"a": 6.171, "b": 11.853, "c": 13.303, "beta": 91.19}, "sites": [["Ba", "8f", 0.2435, 0.1141, 0.4238], ["Ba", "8f", 0.2495, 0.1977, 0.859], ["Ta", "8f", 0.2403, 0.4972, 0.3336], ["N", "4e", 0, 0.0072, 0.25], ["N", "4e", 0, 0.5599, 0.25], ["N", "8f", 0.1911, 0.3428, 0.3713], ["N", "8f", 0.2255, 0.0903, 0.0503]], "relaxed_in": "r²SCAN", "starting_structure": "a calculated one from the Materials Project"}, "ground_state": {"method": "r²SCAN", "program": "dft", "energy_above_hull_meV_per_atom": 0, "magnetic_order": "none"}, "notes_on_the_results": {"notes": ["The direction of the lowest principal value lies along b.", "The conductivity would be 17% higher without four-phonon scattering, and unchanged in the relaxation-time approximation.", "Our own correction for the longest sound waves, which phono3py's mesh samples poorly, gives 8% of the conductivity.", "Tunnelling isn't calculated again for the mean values without four-phonon scattering, with one isotope of each element and in grains, but is held at 0.40 W/(m K).", "By the fitted force constants, the lowest optical mode at Γ is 41 cm⁻¹, moving the atoms mostly along a, with 53% of its kinetic energy on Ba (37% on Ba1 and 17% on Ba2) and 38% on Ta; and the lowest mode of the waves that double the cell, at q = (0, 0, 1/2), is 24 cm⁻¹, moving the atoms mostly along b, with 53% of its kinetic energy on Ba (27% on Ba1 and 26% on Ba2) and 38% on Ta. Under 40 cm⁻¹ the fit can be off by tens of cm⁻¹, and can hide a weak instability.", "At 600 K its phonons are strongly damped. Heat then also shifts their frequencies, which is left out, and can change the value by a third or more.", "A separate calculation of its harmonic spectrum, by frozen waves, found no imaginary mode at its own wavevectors."]}, "run_times": {"this_property": ["Drawing of randomly displaced supercells: 2 s on 4 vCPUs (AMD EPYC).", "r²SCAN single point, 60 runs: from 11 s (120 atoms, 1 k-point) to 36 s (120 atoms, 4 k-points) on 16 vCPUs, summing to 18 min.", "r²SCAN single point, 14 runs: from 22 s to 32 s (both of those: 72 atoms, 2 k-points) on 4 vCPUs (AMD EPYC), summing to 6.5 min.", "r²SCAN DFPT permittivity and Born charges with their ground state (24 atoms, 30 k-points, further k-points of its own for the field's response): 44 s on 16 vCPUs (AMD EPYC).", "phono3py and FourPhonon, phonon Boltzmann transport with three-phonon scattering and randomly sampled four-phonon processes, after a fit of force constants to given forces (24 atoms, 270 three-phonon q-points): 8.3 min on 16 vCPUs (AMD EPYC).", "Together these used 7.6 vCPU-hours."]}}